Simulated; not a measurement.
{"formula": "Y4Ni3Ag", "space_group": "Pmm2", "property": "optical response and colour of a metal", "method": {"name": "r²SCAN", "program": "dft", "known_error": "In our tests on 21 metals, its reflectance near 633 nm missed the measured one by 4 percentage points in the median, but by 19 to 28 in copper, TiN and AuAl₂, and in an earlier test by 38 in VN."}, "notes": ["The spectrum is that of independent particles, without local fields or spin–orbit coupling. The free electrons' damping isn't calculated, but taken as 0.1 eV. The transitions between bands are smeared by 0.1 eV, and their lifetimes, which would smooth peaks and dips, are left out.", "A reflectance is a flat surface's at normal incidence, and the colour is that of its mirror reflection in daylight. They and ε are means over polarisations. The film is free-standing and has that mean ε, and the sunlight is AM1.5G. The sphere is far smaller than the wavelength, and a value for a range is a mean over photon energy.", "The lowest plasmon is taken as the first energy at which ε₁ rises through zero with an ε₂ under 2, or under 5 if that zero is sharp. The strongest peak of energy loss can lie far higher. Over 8 eV ε₁ often grazes zero, so the plasmon can be many eV wide, and another zero could have counted. Its energy hasn't been tested against measurement."], "values": {"unscreened_plasma_energy_of_free_electrons_eV": 3.95, "least_unscreened_plasma_energy_over_polarisations_eV": 2.55, "polarisation_of_plasmon_and_onset": "along b", "lowest_plasmon_eV": 12.25, "interband_onset_eV": null, "reflectance_percent": {"450 nm": 53, "550 nm": 57, "633 nm": 55, "650 nm": 55}, "permittivity_at_633_nm": {"ε1": -2.7, "ε2": 18}, "interband_ε2": {"0.5 eV": 48, "0.75 eV": 45, "1 eV": 34, "1.25 eV": 29, "1.5 eV": 23, "2 eV": 18, "3 eV": 11, "5 eV": 4.8}, "plasmonic_quality_−ε1/ε2_at_633_nm": 0.15, "colour_CIELAB": {"L*": 80, "a*": -1, "b*": 3, "C*": 3}, "sunlight_absorbed_by_an_opaque_piece_percent": 39, "daylight_through_a_10_nm_film_percent": 27, "width_of_hyperbolic_range_eV": 0.0, "absorption_of_a_small_sphere_in_water_um2_per_um3": {"400 to 700 nm": 20, "700 to 1350 nm": 5.8}, "mean_interband_ε2_from_800_to_2500_nm": 35}, "structure": {"cell": {"a": 3.757, "b": 4.4, "c": 10.232}, "sites": [["Y", "1a", 0, 0, 0], ["Y", "1b", 0, 0.5, 0.2981], ["Y", "1c", 0.5, 0, 0.508], ["Y", "1d", 0.5, 0.5, 0.7705], ["Ni", "1a", 0, 0, 0.7138], ["Ni", "1b", 0, 0.5, 0.573], ["Ni", "1c", 0.5, 0, 0.2244], ["Ag", "1d", 0.5, 0.5, 0.0714]], "relaxed_in": "r²SCAN", "starting_structure": "a calculated one from the Alexandria database"}, "ground_state": {"method": "r²SCAN", "program": "dft", "energy_above_hull_meV_per_atom": 35, "magnetic_order": "none"}, "notes_on_the_results": {"notes": ["The free electrons' plasma energy is 3.95 eV (4.2 along a, 4.7 along b and 2.5 along c). The plasmon is given for light polarised along b, where the crystal conducts best. That polarisation's ε₁ first rises through zero at 4.19 eV, but with an ε₂ of 5.6 that is too damped to count as a plasmon. The lowest zero that is sharp, or has little loss, is the plasmon at 12.25 eV.", "For light polarised along b, the ε₂ of the transitions between bands is already over 1 at 0.3 eV, the lowest energy that is looked at, so no onset is given. A clear window, in which it stays under 1 just above the plasmon, is looked for only where the plasmon lies under 5 eV.", "At 633 nm, depending on the polarisation, it reflects 55% along a, 54% along b and 56% along c, a contrast of 2 points.", "The absorption of a small sphere of it in water has no strong, clear peak between 0.5 and 5 eV, but rises to 88 μm² per μm³ by 5 eV. The sphere's plasmon needs ε₁ near −3.5 and a small ε₂.", "From 0.44 eV to 1.20 eV, ε₁ is negative for one polarisation and positive for another, and that is the widest of several such stretches. But to count as hyperbolic it has to be larger in size than ε₂ in both, and no such range is 0.05 eV wide. Within that stretch it comes nearest at 0.62 eV, where ε is −14 + 62i along a, −47 + 51i along b and 13 + 54i along c."]}, "run_times": {"this_property": ["r²SCAN single point with independent-particle optics (8 atoms, 336 k-points, 168-point k-mesh for the optics, 146 bands, k·p interpolation between the k-points): 2.0 min on 4 vCPUs (AMD EPYC)."]}}